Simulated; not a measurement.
{"formula": "Na4CeY3S8", "space_group": "R-3m", "property": "band gap", "method": {"name": "HSE06, without phonons or spin–orbit coupling", "program": "dft", "known_error": "We have no test on such magnets, and in our tests on 44 magnetic insulators of 3d metals HSE06 missed the measured gap by 0.7 eV on average."}, "notes": ["Whether the gap is direct is left open, since the calculated cell is nearly 4 copies of a smaller one, whose bands it folds together.", "The remaining notes are on the crystal's structure and ground state.", "r²SCAN leaves the 4f electron of trivalent Ce at the Fermi level, which can make an insulator a metal. A partly filled 4f shell has several states in r²SCAN, and a calculation can end in one that is up to 0.1 eV per atom above the lowest.", "r²SCAN can choose the wrong magnetic order, or give one to a crystal that really has none."], "caution": "The crystal's structure or ground state is in some doubt; see the notes after the results.", "values": {"band_gap_eV": 2.79, "gap_type": null, "least_direct_gap_eV": null}, "structure": {"cell": {"a": 8.051, "c": 19.861}, "sites": [["Na", "3a", 0, 0, 0], ["Na", "9e", 0.5, 0, 0], ["Ce", "3b", 0, 0, 0.5], ["Y", "9d", 0.5, 0, 0.5], ["S", "6c", 0, 0, 0.2425], ["S", "18h", 0.1624, 0.8376, 0.0898]], "relaxed_in": "r²SCAN", "starting_structure": "a calculated one from the Alexandria database"}, "ground_state": {"method": "r²SCAN", "program": "dft", "energy_above_hull_meV_per_atom": 6, "band_gap_eV": 0.7, "magnetic_order": "ferromagnetic", "kind_of_order_is_decided_in_this_method": false}, "notes_on_the_results": {"notes": ["The remaining notes are on the crystal's structure and ground state.", "The magnetic order is undecided, since the lowest states are too close to rank with confidence. The spins lie 8.1 Å or more apart and hardly couple, so they would be paramagnetic at all but the lowest temperatures."]}, "run_times": {"this_property": ["HSE06 single point with band energies (16 atoms, 3×3×3 k-mesh, bands at 4 k-points, spin-polarised): 2.6 min on 16 vCPUs (Intel Xeon)."]}}